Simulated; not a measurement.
{"formula": "Ir2ZnAl8", "space_group": "C2/m", "property": "Bader charges", "method": {"name": "r²SCAN, with Bader's analysis of an all-electron density by linearised augmented plane waves (LAPW), on the structure that was relaxed by PAW", "program": "The DFT code, after a first analysis in the DFT code", "known_error": "LAPW is used since a first analysis by PAW showed a very flat density between the atoms. There a small change of the density can create, remove or multiply the electrons outside the atoms, and the DFT code warns that even a small error or strain can change an atom's charge by over 1 e. We give no figure for LAPW's own error, and these values are for one functional, one volume and one k-mesh, and for its default basis. A larger basis can still change or remove a faint maximum."}, "notes": ["Sites are numbered by element in the order of the structure's list, and are given only where an element's atoms differ by 0.05 e or more.", "A Bader charge is not an oxidation state: in a salt it's usually smaller, and in an alloy it also counts how the atoms share the space.", "Our own script averages the atoms' charges, and gives any maximum of the density on a bond between two like atoms of a non-metal or metalloid to those atoms.", "Electrons between the atoms, as in an electride, count as an atom's unless the density has a maximum there.", "The values leave out spin–orbit coupling."], "structure": {"cell": {"a": 6.91, "b": 13.967, "c": 4.716, "beta": 132.16}, "sites": [["Ir", "4g", 0, 0.3408, 0], ["Zn", "2a", 0, 0, 0], ["Al", "4h", 0, 0.1021, 0.5], ["Al", "4i", 0.438, 0, 0.6899], ["Al", "8j", 0.2463, 0.3175, 0.7513]], "relaxed_in": "r²SCAN", "starting_structure": "a calculated one from the Alexandria database"}, "values": {"mean_charges_e": {"Ir": -5.52, "Zn": -1.22, "Al": 1.61}, "charges_of_unlike_sites_e": {"Al1": 1.25, "Al2": 1.73, "Al3": 1.73}, "mean_basin_volumes_Å3": {"Ir": 40.2, "Zn": 20.2, "Al": 8.1}, "electrons_outside_the_atoms_per_formula_unit": 0.62}, "ground_state": {"method": "r²SCAN", "program": "dft", "energy_above_hull_meV_per_atom": 41, "magnetic_order": "none"}, "notes_on_the_results": {"notes": ["The density has maxima away from the nuclei, whose 0.62 electrons per formula unit belong to no atom.", "All the electrons outside the atoms lie on bonds between two Al atoms. It's only by convention that they count as no atom's, since our script would give such a maximum between two Si atoms to those atoms.", "No other run in this record confirms LAPW's figures."]}, "run_times": {"this_property": ["r²SCAN single point with Bader charges (11 atoms, 540 k-points): 21 s on 16 vCPUs (AMD EPYC).", "r²SCAN all-electron LAPW single point with Bader charges (11 atoms, 540 k-points): 9.6 min on 4 vCPUs (Intel Xeon).", "Together these used 44 vCPU-minutes."]}}